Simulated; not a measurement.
{"formula": "Ti3TaAl2", "space_group": "P-3m1", "property": "surface energy and work function", "of": {"face": "(0 0 0 1)", "terminations": ["Al, with Ti at 0.17 Å beneath it as cut", "Ti, with Al at 1.30 Å beneath it as cut"]}, "method": {"name": "r²SCAN on a slab", "program": "dft", "known_error": "In our r²SCAN tests, work functions were 0.2 eV too low on average and up to 0.7 (37 faces of 16 crystals), and five elements' mean surface energies within 21% of measurement; compounds' are untested."}, "notes": ["The surface stress is rough: in our test on one face of a metal, it went from 0.8 to 1.9 N/m with the mesh and the thickness.", "The cut breaks 27.7 Ti–Al (2.77 to 2.94 Å), 16.6 Ti–Ti (3.02 Å) and 5.5 Ti–Ta (2.74 Å) bonds per nm², for the two new faces together.", "The slab's two sides differ, so its energy and stress are their means, and any pair of numbers is in the order of the terminations.", "The slab is bare and stoichiometric. A learned potential (PET-OMat) chose its cut and starting positions, from which r²SCAN relaxed it, with its middle held. A reconstruction may have been missed, and no other thickness was tried.", "The values leave out spin–orbit coupling."], "values": {"mean_surface_energy_J_per_m2": 2.14, "work_function_eV": [3.93, 3.09], "mean_tensile_surface_stress_averaged_over_directions_N_per_m": 1.6, "outer_atoms_move_out_from_slab_middle_A": [{"Al": -0.06}, {"Ti": -0.12}]}, "structure": {"cell": {"a": 4.566, "c": 5.474}, "sites": [["Ti", "1a", 0, 0, 0], ["Ti", "2d", "1/3", "2/3", 0.2686], ["Ta", "1b", 0, 0, 0.5], ["Al", "2d", "1/3", "2/3", 0.7626]], "relaxed_in": "r²SCAN", "starting_structure": "a guess, made by putting other elements into another crystal's structure, and relaxing or resizing it with learned potentials", "slab": {"atoms": 18, "thickness_A": 16.4, "surface_cell": {"a": 4.57, "b": 4.57, "gamma": 120.0}}}, "ground_state": {"method": "r²SCAN", "program": "dft", "energy_above_hull_meV_per_atom": 5, "magnetic_order": "none"}, "notes_on_the_results": {"notes": ["Another cut of this face gives 2.27 J/m²."]}, "run_times": {"this_property": ["The learned potential PET-OMat, first guess at the structure, which DFT may not use (6 atoms): 9 s on 4 vCPUs (Intel Xeon).", "The learned potential PET-OMat, screening and relaxations of candidate slabs, 3 runs (at most 112 atoms): from 24 s (1 face) to 2.4 min (12 faces) on 16 vCPUs (AMD EPYC), summing to 3.3 min.", "r²SCAN relaxation in a fixed cell, 4 runs (cell with vacuum): from 16 s (18 atoms, 64 k-points, 5 steps) to 58 s (36 atoms, 40 k-points, 6 steps) on 16 vCPUs (Intel Xeon), summing to 2.8 min.", "r²SCAN single point, 5 runs: from 18 s (18 atoms, 144 k-points, cell with vacuum) to 49 s (36 atoms, 84 k-points, cell with vacuum) on 16 vCPUs (Intel Xeon), summing to 2.9 min.", "r²SCAN single point, 3 runs (6 atoms): from 17 s (12×12×12 k-mesh) to 70 s (2,040 k-points) on 4 vCPUs (Intel Xeon), summing to 2.6 min.", "Together these used 2.6 vCPU-hours.", "These runs were for 4 cuts of its faces together."]}}